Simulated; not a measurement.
{"formula": "YSiO2N", "space_group": "C2/c", "property": "point defect", "of": {"defect": "N on O's site", "site": ["O", "8f", 0.1641, 0.4841, 0.7028]}, "method": {"name": "r²SCAN supercell at one k-point, searched from several starting structures in PBEsol, relaxed in VASP, given its energies by single points in our DFT code, corrected for its size, and set against HSE06's band edges", "program": "VASP 6.6.1 for the supercells' structures, with our DFT code for their energies, our DFT code for the band edges and the permittivity, and pydefect 0.10.1 for the correction", "known_error": "This sort of defect wasn't checked systematically, but donors' levels deeper than 0.1 eV were 0.4 eV from measured ones on average, and anion vacancies' 0.6 eV; formation energies were 0.5 eV off for Schottky and Frenkel pairs, nearly all in halides, and a like calculation of neutral oxygen vacancies was 0.8 eV off. All those tests but the oxygen vacancies' had VASP's energies for the supercells, and not our DFT code's. The cells weren't relaxed again in our DFT code, which would usually change the energies only slightly. A capture's relaxation and emission peak are more sensitive to that."}, "notes": ["Each charge's spin was chosen at a k-point that splits degenerate levels, and in PBEsol unless another came close there, so a higher one may be the true one. Only the nearest neighbours are listed, so longer bonds may be left out. HSE06 often makes so wide a gap too narrow, by a few tenths of an eV or, in the widest, by over 2 eV, so levels may lie further from one edge or both than is given, and one just inside the true gap may be missed. The edges' error also passes into the formation energies of charged states, and of those with a shallow or localised carrier.", "The remaining notes are on the crystal's structure and ground state.", "The gap in r²SCAN is typically 20 to 30% too narrow, by our tests."], "caution": "Some of these results are doubtful; see the notes after them.", "values": {"host_band_gap_eV": 5.77, "stable_charges": [1, 0, -1], "transition_levels": [{"charges": "+1/0", "above_valence_band_eV": 1.14, "below_conduction_band_eV": 4.63}, {"charges": "0/-1", "above_valence_band_eV": 1.43, "below_conduction_band_eV": 4.34}], "formation_energy_with_fermi_level_at_valence_band_top_eV": {"+1": null, "0": 2.39, "-1": 3.82}, "formation_energy_with_fermi_level_in_mid_gap_eV": 0.93, "growth_for_these_energies": {"favours_the_defect": "most", "chemical_potentials_from_elements_at_0_K_eV": {"N": -1.03, "O": -4.14}, "in_equilibrium_with": ["N₂ gas at 1000 K and 1 bar", "solid Si₃N₄ from the Materials Project", "solid Y₂O₃ from the Materials Project"]}, "opposite_growth": {"chemical_potentials_from_elements_at_0_K_eV": {"N": -2.25, "O": -4.94}, "in_equilibrium_with": ["elemental Si", "solid Si₃N₄ from the Materials Project", "solid Y₂SiO₅ from the Materials Project"], "adds_to_formation_energy_eV": 0.42}, "unpaired_electrons": {"+1": null, "0": 1, "-1": 0}, "capture_of_a_carrier": {"charge_before": 0, "captures": "electron", "zero_phonon_line_eV": 4.34, "relaxation_energy_eV": null, "mean_phonon_energy_meV": null, "huang_rhys_factor": null, "classical_barrier_to_nonradiative_capture_eV": null, "emission_peak_if_radiative_eV": null, "emission_width_at_300_K_eV": null}}, "structure": {"cell": {"a": 7.03, "b": 12.197, "c": 18.19, "beta": 90.86}, "sites": [["Y", "4a", 0, 0, 0], ["Y", "4e", 0, 0.0084, 0.25], ["Y", "4e", 0, 0.3186, 0.25], ["Y", "4e", 0, 0.6551, 0.25], ["Y", "8f", 0.0196, 0.3344, 0.5006], ["Si", "8f", 0.0798, 0.1722, 0.6288], ["Si", "8f", 0.205, 0.2106, 0.1211], ["Si", "8f", 0.2161, 0.4562, 0.125], ["O", "8f", 0.1383, 0.1535, 0.1982], ["O", "8f", 0.1435, 0.1555, 0.042], ["O", "8f", 0.1641, 0.4841, 0.7028], ["O", "8f", 0.1663, 0.483, 0.5465], ["O", "8f", 0.1942, 0.1769, 0.708], ["O", "8f", 0.1966, 0.175, 0.5516], ["N", "8f", 0.0421, 0.0524, 0.8732], ["N", "8f", 0.0538, 0.2888, 0.8746], ["N", "8f", 0.0966, 0.3355, 0.123]], "relaxed_in": "r²SCAN", "starting_structure": "a measured one from the Crystallography Open Database"}, "ground_state": {"method": "r²SCAN", "program": "our DFT code", "energy_above_hull_meV_per_atom": 0, "magnetic_order": "none"}, "notes_on_the_results": {"notes": ["By its imaginary polar vibration the perfect crystal would distort at 0 K, and these numbers are for the undistorted form.", "Charges from +1 to −1 were calculated, in a supercell of 180 atoms whose images lie 12.2 Å apart. There, at one mean-value k-point, away from Γ, VASP relaxed twelve defect structures with PBEsol, and then, with r²SCAN, the best at each charge that the defect held. A relaxation stops, often at its first step in the second functional, once it is predicted to gain under 4 meV more in the first or 8 meV in the second, and that gain is counted. One that runs out of steps may have up to 50 meV left. The size correction (after Kumagai and Oba) uses a static permittivity taken as 11 to 32 by axis. In our DFT code's perturbation theory with r²SCAN a polar vibration is imaginary, at 31i cm⁻¹, so the crystal has no static permittivity of its own, and that vibration is taken as real and very soft. Of three sites it is on the one that is lowest at a charge of −1, by 0.02 and 0.16 eV in PBEsol. Its other charges were started only there, and on another site its levels may differ. Of the six sites that O has, only three were calculated.", "Aligned by the mean electrostatic potential, HSE06's valence-band top lies 0.67 eV below r²SCAN's, and its conduction-band bottom 0.31 eV above r²SCAN's, whose gap is 4.80 eV with the supercell's settings. Unless it is said below, a deep level stays put while those edges move, so its depth changes by that edge's shift.", "The formation energies and levels are from single points in our DFT code with r²SCAN, at the same k-point, on the structures that VASP relaxed: the perfect cell's and the defect's at charges of +1, 0 and −1. The elements' energies are our DFT code's too, as the chemical potentials are. The structures, the spins, the orbitals that decide which states count and the relaxation that follows a capture are VASP's. So are r²SCAN's own gap and band edges above, and the energy by which the perfect crystal traps a carrier, which therefore compares only roughly with the energies here.", "At a charge of −1, it has 1 Si at 1.68 Å and 3 Y at 2.19 to 2.38 Å, where O had 1 Si at 1.64 Å and 2 Y at 2.23 to 2.50 Å. At a charge of 0, with one unpaired electron and 72% of the atoms' spin on one N, it has 1 Si at 1.71 Å and 2 Y at 2.31 to 2.50 Å, where O had 1 Si at 1.64 Å and 2 Y at 2.23 to 2.50 Å. At a charge of +1, with two unpaired electrons and 67% of the atoms' spin on one N, it has 1 Si at 1.73 Å and 1 Y at 2.34 Å, where O had 1 Si at 1.64 Å and 1 Y at 2.23 Å, and lies 0.4 Å off the site.", "At a charge of 0 the defect can capture an electron from the conduction-band bottom, which frees 4.34 eV. The energy that the atoms then give to phonons is too sensitive to the small forces that were left on the initial structure, so it isn't given, and nor is what follows from it. Any error in HSE06's gap passes into these energies. The electron is taken from its band's edge, though by this method it first traps itself in this crystal, by 0.35 eV, which would lower the zero-phonon line by as much.", "N₂ and O₂ are taken as no richer than at 1000 K and 1 bar, and all else is at 0 K. With the Fermi level less than 1.95 eV below the conduction-band bottom its energy is below zero, so it would form until it had pushed the Fermi level back.", "With two or more holes, this defect may have a lower structure than the search found, since the atoms around it can then bond or move in more ways than were tried. So the values that this is likeliest to change aren't given, and the others are for the structures that were found."]}, "run_times": {"this_property": ["Our DFT code, r²SCAN single point (60 atoms, 12 k-points): 6 s on 16 vCPUs (AMD EPYC).", "Our DFT code, HSE06 single point with band energies (60 atoms, 9 k-points, bands at 4 k-points): 9.0 min on 16 vCPUs (AMD EPYC).", "Our DFT code, r²SCAN single point with band energies (60 atoms, 30 k-points, bands at 4 k-points): 13 s on 16 vCPUs (AMD EPYC).", "Our DFT code, r²SCAN DFPT Γ-point phonons, permittivity and Born charges with their ground state (60 atoms, 12 k-points, further k-points of its own for the field's response): 3.6 min on 16 vCPUs (AMD EPYC).", "pydefect, finite-size charge corrections, 13 runs: 2 to 4 s each on 4 vCPUs (AMD EPYC), summing to 32 s.", "Our DFT code, r²SCAN single point, 4 runs (180 atoms, 1 k-point): from 1.7 min (charged cell) to 4.0 min (spin-polarised, charged cell) on 4 vCPUs (Intel Xeon), summing to 12 min.", "Its runs, timed or not, include those on the perfect crystal, and any on an element, but not those behind its hull of competing phases."]}}